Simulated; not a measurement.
{"film": "amorphous AlN", "guest": "Ag", "charge": "+1", "method": "Plane-wave PAW DFT in our DFT code, at Γ, in fixed periodic cells with one added atom of the guest. Many starts were proposed by a learned potential, and r²SCAN found every structure here, with a cutoff of 330 eV, coarse grids and a held total spin. Energies are single points at those structures, with a free spin and the program's search for lower electronic states, in r²SCAN, r²SCAN+rVV10 and PBEsol at 570 eV, and in HSE06 and DD-PBE0 at 510 eV. (The cutoffs are smooth, and the program's warnings quote their upper ends, 10% higher.) Another method may prefer another site, spin or path than r²SCAN's. DD-PBE0 is PBE0 with 1/ε∞ of exact exchange, here 0.23. A full shell with a wide gap was tested for a magnetic state only in r²SCAN. There is no spin–orbit coupling, and no thermal or zero-point term. A cell's highest filled and lowest empty Kohn–Sham levels are given where they lie at the guest, shifted for its images, which can put them outside the gap.", "cells": "The film is modelled by 6 periodic cells, with no surface, which were chosen from 12 for a low energy and a wide gap. First the learned potential PET-MAD-S 1.6 quenched them from the melt at a median rate of about 100 K/ps, with springs to keep hot anions from pairing. r²SCAN, in an earlier build of our DFT code, then aged each by keeping whichever of over 100 local disturbances lowered it, and r²SCAN+rVV10 relaxed it to zero stress. This record uses 3 of them.", "check_against_measurements": "This film and charge haven't been checked. In the method's main check, which it missed, singly charged ions' barriers in SiO₂ and As₂Se₃ were about a quarter too low. Six looser comparisons were from 56% too low to 31% too high, and four disputed or doubtful measurements were missed by factors of 2 to 9.", "known_errors": "Cells' barriers scatter by a median 21% of their mean. A missed chain leaves a barrier too high, and a missed site too low. Searched twice as hard from another seed, 11 barriers under 2.8 eV moved by a mean of 7% (37% at worst). Higher ones are usually too high: 11 moved by a mean of 12% (39% at worst), mostly downwards. The RPA, at r²SCAN's structures, differed from 113 full shells' barriers by a mean of 4%, and VASP's r²SCAN from 14 barriers by 1%. In cells four times as large, 9 barriers at charge +1 moved by a mean of 1.4%, and 3 other saddles weren't found again. Real films have rarer and deeper traps, and other defects, than a few small cells do.", "film_alone": {"atoms_in_a_cell": {"Al": 54, "N": 54}, "density_g_per_cm3": 3.11, "r²SCAN_permittivity_at_Γ_as_a_median_of_three_cells": {"static": 9.71, "optical": 4.26}, "gap_at_Γ_eV": {"r²SCAN": 2.81, "r²SCAN+rVV10": 2.77, "PBEsol": 2.27, "HSE06": 3.54, "DD-PBE0": 4.12}}, "definitions": "A cell's barrier is the highest top on the lowest chain of hops found that takes the guest from its lowest site to a site at least 10 Å away, and counts from the lowest site. The search, in r²SCAN, pulled the guest from the low sites in many directions, ran elastic bands between some of them, converged the saddles that mattered, and relaxed to both sides of each. The other methods were run only at the first site and r²SCAN's one or two highest tops, so they can miss their own highest. It's that atom's own barrier, with no field and no other defect. The charge is the whole cell's, and the barrier has no correction for its images. The film's strain energy is that of its atoms as they stand, with the guest taken away, over the untouched film. Its lasting change compares the last site with the first, each emptied and relaxed. Two of the film's atoms count as bonded up to 0.33 Å over their covalent radii's sum, unless both are Si, Ge, B or P and they share two or more N, O or C neighbours. A bond is listed as broken or made only if their distance also changes by over 0.5 Å, and a metal's contacts with metals, Si or Ge aren't listed.", "this_charge's_mean_energy_over_the_stablest_at_mid-gap_eV": {"r²SCAN": 0.0, "HSE06": 0.0}, "mean_barrier_eV": {"r²SCAN": 2.84, "r²SCAN+rVV10": 2.87, "PBEsol": 2.75, "HSE06": 2.82, "DD-PBE0": 2.83}, "methods_spread_percent_of_r²SCAN's": 4, "methods_agree_on_the_cells'_order": true, "rates": {"about": "log₁₀ of the rate a second of such a move, from each method's mean barrier, with an assumed prefactor of 10¹³ a second, no field, and the film and the charge unchanged. An error of 0.2 eV is 1.5 powers of ten at 400 °C.", "100 °C": {"r²SCAN": -25.4, "r²SCAN+rVV10": -25.8, "PBEsol": -24.1, "HSE06": -25.1, "DD-PBE0": -25.2, "r²SCAN's_slowest_and_fastest_cells": [-35.6, -18.2]}, "400 °C": {"r²SCAN": -8.3, "r²SCAN+rVV10": -8.5, "PBEsol": -7.6, "HSE06": -8.1, "DD-PBE0": -8.2, "r²SCAN's_slowest_and_fastest_cells": [-14.0, -4.3]}}, "by_cell": {"cell 1": {"search": "4 paths that a learned potential proposed, 388 pulls and 24 bands met 85 sites and 35 converged saddles, in 11,264 force calls, of which the last 3,754 gained little or nothing.", "barrier_eV": {"r²SCAN": 2.31, "r²SCAN+rVV10": 2.33, "PBEsol": 2.27, "HSE06": 2.29, "DD-PBE0": 2.29, "RPA on r²SCAN's orbitals, at Γ only, with a screening cutoff of 400 eV": 2.3}, "r²SCAN": {"lowest_site": {"film's_bonds_changed": {"broken": {"Al–N": 4}, "made": {"Al–N": 3}}, "neighbours_Å": "N 2.10, N 2.15, N 2.47, Al 2.54, Al 2.56", "guest's_Bader_charge_e": 0.26, "cell's_moment_μB": 0, "highest_filled_level": {"over_the_film's_valence_edge_eV": -0.3, "share_on_the_guest": 0.21}, "film's_strain_energy_eV": 0.72, "atoms_within_3.6_Å_of_the_guest_xyz": "N 1.43 1.52 0.20; N -1.05 -1.84 0.38; N -2.11 0.48 -1.19; Al -1.36 -0.72 2.02; Al 1.81 0.90 -1.56; Al -1.84 -1.43 -1.29; Al 2.10 0.47 1.71; N 0.23 0.11 2.81; N 1.93 -1.06 -1.79; N 0.35 1.37 -2.67; Al 0.44 -2.97 0.52; Al 0.38 3.00 0.40; Al -1.24 2.00 -1.97; N -2.63 0.52 1.87; N -0.61 -1.85 -2.68; Al 2.99 -1.55 -0.31; Al -3.23 1.05 0.23; Al -0.03 -0.27 -3.50; N 3.52 -0.05 0.55"}, "highest_top": {"distance_from_the_lowest_site_Å": 9.3, "film's_bonds_changed_since_then": {"broken": {"Al–N": 2}}, "neighbours_Å": "N 2.16, N 2.16, Al 2.37, Al 2.47, N 2.56, Al 2.63, Al 2.63, N 2.71", "guest's_Bader_charge_e": 0.13, "cell's_moment_μB": 0, "film's_strain_energy_eV": 2.44, "atoms_within_3.6_Å_of_the_guest_xyz": "N -0.77 1.88 0.72; N -0.59 -0.18 -2.07; Al 1.62 -1.38 1.04; Al -2.29 0.87 0.33; N 2.54 0.28 0.07; Al -0.28 -2.06 -1.61; Al 1.75 1.96 0.19; N 1.00 -2.50 -0.24; N -2.45 -0.68 1.29; Al 0.71 1.16 -2.62; N 0.34 -1.39 2.60; N 1.03 2.58 -1.37; Al -0.62 3.11 -0.70; Al -1.45 -0.66 2.94; Al -2.29 -2.55 0.71"}, "hops": [{"top_eV": 0.82, "neighbours_at_the_top_Å": "N 2.17, Al 2.44, N 2.51, N 2.58, Al 2.58, N 2.64, Al 2.72", "next_site_eV": 0.54, "neighbours_there_Å": "N 2.15, N 2.36, N 2.41, Al 2.57, Al 2.64, Al 2.69", "guest_moves_Å": 2.9, "film's_largest_move_Å": 0.7}, {"top_eV": 2.19, "neighbours_at_the_top_Å": "N 2.15, N 2.24, N 2.29, Al 2.32, Al 2.42, N 2.45", "next_site_eV": 1.69, "neighbours_there_Å": "N 2.12, N 2.32, N 2.42, Al 2.43, Al 2.47, Al 2.50, N 2.68", "guest_moves_Å": 3.6, "film's_largest_move_Å": 0.8, "lesser_sites_passed": 1}, {"top_eV": 2.27, "top_is": "a site with next to no barrier beside it", "neighbours_at_the_top_Å": "N 2.14, N 2.36, Al 2.44, N 2.56, N 2.57, N 2.59, Al 2.64, Al 2.73, Al 2.74", "next_site_eV": 1.99, "neighbours_there_Å": "N 2.12, N 2.27, N 2.33, Al 2.47, Al 2.52, Al 2.63", "guest_moves_Å": 3.9, "film's_largest_move_Å": 1.3, "lesser_sites_passed": 1}, {"top_eV": 2.31, "neighbours_at_the_top_Å": "N 2.16, N 2.16, Al 2.37, Al 2.47, N 2.56, Al 2.63, Al 2.63, N 2.71", "next_site_eV": 0.24, "neighbours_there_Å": "N 2.07, N 2.12, Al 2.42, Al 2.52", "guest_moves_Å": 2.0, "film's_largest_move_Å": 1.3, "lesser_sites_passed": 1}], "film's_bonds_changed_at_the_end": {"broken": {"Al–N": 2}, "made": {"Al–N": 1}}, "lasting_change_in_the_film_eV": 0.58}}, "cell 2": {"search": "200 pulls and 11 bands met 64 sites and 9 converged saddles, in 5,665 force calls, of which the last 3,550 gained little or nothing.", "barrier_eV": {"r²SCAN": 2.62, "r²SCAN+rVV10": 2.64, "PBEsol": 2.4, "HSE06": 2.58, "DD-PBE0": 2.59}, "r²SCAN": {"lowest_site": {"film's_bonds_changed": {"broken": {"Al–N": 7}, "made": {"Al–N": 7}}, "neighbours_Å": "N 2.43, N 2.50, Al 2.71, N 2.73, N 2.76, Al 2.82, Al 2.99", "guest's_Bader_charge_e": 0.4, "cell's_moment_μB": 0, "film's_strain_energy_eV": 0.41, "atoms_within_3.6_Å_of_the_guest_xyz": "N 0.74 -2.11 0.97; N -0.70 0.87 -2.24; Al -0.87 -2.54 -0.38; N 1.53 -1.21 -1.91; N 2.71 0.11 0.48; Al 1.77 1.25 1.81; Al 0.01 -0.88 -2.78; N -0.11 2.00 2.13; Al 0.28 2.41 -1.69; Al 2.63 0.17 -1.42; N -2.64 1.12 1.11; N -2.36 -1.91 0.57; Al 0.66 -1.38 2.80; Al -1.43 2.74 0.96; Al -1.56 0.92 2.75; N 2.08 2.04 -1.58; Al 2.76 -1.70 0.85; Al -3.33 -0.37 0.11; N -1.27 -2.13 -2.25; N -1.09 -0.82 3.17; Al -2.46 1.61 -1.96"}, "highest_top": {"distance_from_the_lowest_site_Å": 4.0, "film's_bonds_changed_since_then": {"broken": {"Al–N": 2}, "made": {"Al–N": 2}}, "neighbours_Å": "N 2.30, N 2.42, Al 2.43, Al 2.44, N 2.45, Al 2.52, N 2.68, Al 2.70", "guest's_Bader_charge_e": 0.24, "cell's_moment_μB": 0, "film's_strain_energy_eV": 1.85, "atoms_within_3.6_Å_of_the_guest_xyz": "N -0.63 1.43 1.68; N -2.18 -0.95 -0.44; Al -1.12 2.15 0.06; Al -0.89 -1.76 -1.45; N 0.97 -1.89 -1.22; Al 2.27 -1.09 -0.04; N 1.66 -1.05 1.82; Al 0.93 0.51 2.48; N -0.15 2.40 -1.39; Al -2.60 -1.32 1.32; N 3.17 0.62 -0.42; N -0.83 -0.74 -3.06; N -1.17 -1.89 2.48; Al -3.26 0.57 -0.95; Al 0.98 -1.31 -3.05; Al 0.67 -2.65 2.15; Al 0.72 1.73 -2.97; N -2.90 1.98 0.23; N 1.99 2.03 2.18"}, "hops": [{"top_eV": 2.62, "neighbours_at_the_top_Å": "N 2.30, N 2.42, Al 2.43, Al 2.44, N 2.45, Al 2.52, N 2.68, Al 2.70", "next_site_eV": 0.98, "neighbours_there_Å": "N 2.19, N 2.35, Al 2.58, Al 2.60, Al 2.89", "guest_moves_Å": 5.2, "film's_largest_move_Å": 0.8, "lesser_sites_passed": 4}, {"top_eV": 2.38, "neighbours_at_the_top_Å": "N 1.97, N 2.09, Al 2.29, N 2.71", "next_site_eV": 0.0, "neighbours_there_Å": "N 2.43, N 2.50, Al 2.71, N 2.73, N 2.76, Al 2.82, Al 2.99", "guest_moves_Å": 6.4, "film's_largest_move_Å": 0.8, "lesser_sites_passed": 3}], "film's_bonds_changed_at_the_end": "none", "lasting_change_in_the_film_eV": 0.0}}, "cell 3": {"search": "4 paths that a learned potential proposed, 234 pulls and 23 bands met 65 sites and 26 converged saddles, in 8,150 force calls, of which the last 4,657 gained little or nothing.", "barrier_eV": {"r²SCAN": 3.6, "r²SCAN+rVV10": 3.65, "PBEsol": 3.58, "HSE06": 3.59, "DD-PBE0": 3.6}, "r²SCAN": {"lowest_site": {"film's_bonds_changed": {"broken": {"Al–N": 1}}, "neighbours_Å": "N 2.13, N 2.15, Al 2.72, N 2.73, Al 2.94", "guest's_Bader_charge_e": 0.25, "cell's_moment_μB": 0, "film's_strain_energy_eV": 0.77, "atoms_within_3.6_Å_of_the_guest_xyz": "N 2.04 0.31 -0.52; N -1.96 -0.79 -0.41; Al -0.55 -0.48 -2.62; N -0.96 -0.88 2.41; Al -1.65 -1.92 1.04; Al 1.51 1.58 -1.80; Al 2.29 -1.42 -1.11; Al -0.47 2.84 0.60; Al 0.62 -1.86 2.32; N -1.98 2.28 -0.49; Al -3.03 0.79 -0.10; N -0.01 1.26 -2.92; Al 2.97 0.44 1.06; N 0.90 -1.65 -2.60; N 2.10 -0.66 2.36; N 1.01 3.01 -0.62; N -0.37 2.23 2.40; Al 1.21 1.31 2.82; Al -1.64 0.77 2.81; N -0.10 -3.13 1.19; Al -1.37 2.44 -2.27"}, "highest_top": {"distance_from_the_lowest_site_Å": 4.8, "film's_bonds_changed_since_then": {"made": {"Al–N": 1}}, "neighbours_Å": "N 2.09, N 2.13, Al 2.27, N 2.29, N 2.44, Al 2.47, Al 2.50, Al 2.56", "guest's_Bader_charge_e": -0.03, "cell's_moment_μB": 0, "film's_strain_energy_eV": 2.45, "atoms_within_3.6_Å_of_the_guest_xyz": "N -1.81 0.77 0.72; N 1.68 -0.24 -1.29; Al 0.12 -2.04 -0.99; N 1.38 0.78 1.65; N 0.44 -2.15 1.07; Al -2.06 -0.27 -1.34; Al 1.92 1.61 0.00; Al -0.64 1.05 2.25; Al -1.36 2.19 -0.51; N 0.47 2.77 -0.35; Al 1.80 -1.08 2.01; N -1.41 -1.87 -2.03; N -1.89 1.35 -2.13; Al -0.85 -2.05 2.38; Al -3.18 -0.45 1.13; Al 1.47 0.34 -3.06; N -0.82 -0.41 3.34; Al 3.17 -1.21 -0.80"}, "hops": [{"top_eV": 2.82, "neighbours_at_the_top_Å": "N 2.06, N 2.35, Al 2.37, N 2.51, Al 2.62, N 2.73", "next_site_eV": 2.59, "neighbours_there_Å": "N 2.11, N 2.30, N 2.31, Al 2.43, Al 2.48, N 2.54", "guest_moves_Å": 4.3, "film's_largest_move_Å": 1.4, "lesser_sites_passed": 1}, {"top_eV": 3.6, "neighbours_at_the_top_Å": "N 2.09, N 2.13, Al 2.27, N 2.29, N 2.44, Al 2.47, Al 2.50, Al 2.56", "next_site_eV": 2.84, "neighbours_there_Å": "N 2.17, N 2.29, N 2.30, N 2.46, Al 2.57, Al 2.79", "guest_moves_Å": 0.2, "film's_largest_move_Å": 2.0, "lesser_sites_passed": 1}, {"top_eV": 3.58, "neighbours_at_the_top_Å": "N 2.09, N 2.29, Al 2.44, N 2.45, Al 2.45, Al 2.47", "next_site_eV": 2.67, "neighbours_there_Å": "N 2.12, N 2.16, Al 2.42, Al 2.49, N 2.50, Al 2.50, N 2.54, Al 2.63, Al 2.65, N 2.71", "guest_moves_Å": 2.9, "film's_largest_move_Å": 1.3}, {"top_eV": 3.03, "neighbours_at_the_top_Å": "N 2.16, N 2.30, Al 2.47, N 2.47, Al 2.52, N 2.58, Al 2.62, Al 2.63, N 2.69, Al 2.73, Al 2.74", "next_site_eV": 1.74, "neighbours_there_Å": "N 2.10, N 2.26, N 2.51, Al 2.52", "guest_moves_Å": 1.7, "film's_largest_move_Å": 1.4}, {"top_eV": 3.11, "neighbours_at_the_top_Å": "N 2.05, N 2.10, Al 2.44, Al 2.44, N 2.51, Al 2.55, Al 2.57, Al 2.85", "next_site_eV": 2.15, "neighbours_there_Å": "N 2.17, N 2.17, Al 2.43, Al 2.46, N 2.57, N 2.58, Al 2.61, Al 2.63, Al 2.75", "guest_moves_Å": 2.6, "film's_largest_move_Å": 1.3, "lesser_sites_passed": 3}, {"top_eV": 3.59, "neighbours_at_the_top_Å": "N 1.96, N 2.13, Al 2.49, Al 2.51, N 2.75, Al 2.91, Al 3.06, Al 3.15", "next_site_eV": 2.43, "neighbours_there_Å": "N 2.35, N 2.42, N 2.52, Al 2.54, N 2.64, Al 2.65, Al 2.74, N 2.76", "guest_moves_Å": 3.4, "film's_largest_move_Å": 1.5, "lesser_sites_passed": 2}], "film's_bonds_changed_at_the_end": {"broken": {"Al–N": 4}, "made": {"Al–N": 5}}, "lasting_change_in_the_film_eV": 0.93}}}, "doubts": ["Some of these results are doubtful; see the notes after them."], "notes_on_the_results": {"doubts": ["In cell 1 the guest leaves the film damaged, so a lower way probably exists, which may be a collective one.", "In cell 3 the guest leaves the film damaged, so a lower way probably exists, which may be a collective one."]}, "run_times": ["further relaxations at one charge, in r²SCAN at the searches' cutoff, in our DFT code, 3 runs (109 atoms): 46 to 57 s each on one H100.", "a stretch of the search for hops, in r²SCAN at the searches' cutoff, in our DFT code, 5 runs (109 atoms): 244 to 781 s each on one H100.", "searches for saddles and their ends with a learned potential, and not DFT, 4 runs (109 atoms): 319 to 432 s each on one shared H100.", "saddles from proposed paths, in r²SCAN at the searches' cutoff, in our DFT code, 2 runs (109 atoms): 35 to 57 s each on one H100.", "bands that could complete a lower chain, in r²SCAN at the searches' cutoff, in our DFT code (109 atoms): 33 s on one H100.", "single points in r²SCAN, with the search for lower states, in our DFT code, 11 runs (108 to 109 atoms): 29 to 361 s each on 8 vCPUs (AMD EPYC 9755).", "single points in r²SCAN, then r²SCAN+rVV10, then PBEsol, with the search for lower states, in our DFT code, 8 runs (109 atoms): 73 to 104 s each on 8 vCPUs (AMD EPYC 9755).", "single points in HSE06, then DD-PBE0, with the search for lower states, in our DFT code, 8 runs (109 atoms): 13 to 20 s each on one H100.", "relaxations of the film with the guest taken out, in r²SCAN at the searches' cutoff, in our DFT code, 3 runs (108 atoms): 163 to 206 s each on 4 vCPUs (AMD EPYC 9755).", "single point with r²SCAN, then the RPA, in our DFT code, 3 runs (109 atoms): 30 to 42 s each on one H100."]}